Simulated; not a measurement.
{"title": "On LaF₃(0001), one La atom takes 1 CH₃ in exchange for the surface's halide", "sort": "ligand exchange", "process": "A model of a step in thermal atomic layer etching. Materials and reagents are varied systematically, so this pair needn't be a known or workable etch.", "surface": "LaF₃(0001). The reacting atom is one of the top La atoms, chosen for its low coordination. It starts with 9 F as neighbours, of which no F is terminal.", "notation": "Each energy is that of its equation's right side less the left, so it's negative where energy is released. What isn't in square brackets is a gas.", "series": [{"series": "On fluorides and fluorinated surfaces, a metal atom takes 1 CH₃ in exchange for the surface's halide", "what_changes": "the surface", "here": "LaF₃(0001)"}, {"series": "On LaF₃(0001), one La atom takes 1 of an anionic ligand in exchange for the surface's halide", "what_changes": "the ligand", "here": "CH₃"}, {"series": "On LaF₃(0001), one La atom takes one CH₃ after another", "what_changes": "their number", "here": 1}], "method": {"slab": "The slab was cut from the crystal, at r²SCAN+rVV10's lattice, as a stoichiometric and nonpolar one whose ending the learned potential PET-MAD chose. Both its sides were relaxed in r²SCAN+rVV10 before its lowest atoms were held. For this record DFT relaxed all but the 24 held atoms of the slab's 108 (La₂₇F₈₁), in a periodic cell of 12.39 by 12.39 Å at 60° (1.33 nm²) that is 30 Å high.", "dft": "Plane-wave PAW DFT in our DFT code, with a cutoff of 570 eV (around which the plane waves fade out), the Γ point alone, Gaussian smearing of 0.02 eV and a dipole correction. Each gas is one molecule in a box, at the same cutoff. Structures were converged on r²SCAN+rVV10's own forces, to 0.03 eV/Å unless a doubt says otherwise, by our optimiser, in which a learned potential only chooses the next point. Each energy is then a single point with a search for lower electronic states, magnetic ones included. The values in HSE06-D3(BJ), rev-vdW-DF2, RPBE and ωB97M-V are such single points on r²SCAN+rVV10's structures, and not those methods' own minima or saddles. RPBE has no dispersion term, so can put a state that dispersion binds, as it does a large adsorbed molecule, far too high.", "search": "Each changed surface was searched with the potential PET-MAD-S 1.6, learned from r²SCAN without spin, with D3(BJ) added, in 144 to 480 relaxations from random starts, short hot dynamics, ligands placed anew and hops of anions. Only forms in which every ligand is whole and bonded to the reacting atom, and no other metal atom has moved by over 1.6 Å, were counted. Those counts include a deeper search, from new starts and with more moves of anions, for the surface without its La atom and 3 F. The vacancy was also searched without the limit on moves, which gained 0.1 eV at most. Molecules' shapes and spins were searched with the learned potential OrbMol-v2. DFT relaxed the lowest one or few of each, and its own lowest is given. A lower form may exist.", "crystal": "The bulk crystal is LaF₃ in the space group P-3c1, relaxed in r²SCAN+rVV10, with a 4×4×3 mesh of k-points."}, "known_errors": ["This sort missed our check against the temperatures at which chlorosilanes and TiCl₄ begin to etch fluoride powders, which tests only an order. Over 17 cases, the energy of an atom's whole removal from one flat face in r²SCAN+rVV10 put 28 of 38 like pairs (74%) in the measured order, where the mark was 75% and chance gives 50%. Those cases rest on seven slabs, and no other ligand or sort of surface was tested.", "A search with twice the effort and another seed led DFT to a form of one of the changed surfaces over 0.1 eV lower in 11 of 46 repeated cases (by up to 1.33 eV). Those repeats were made without any deeper search. On halides, slabs with 1.5 to 2.1 times the atoms changed 12 cases' energies by 0.076 eV on average (2.1% of their mean size), and by at most 0.22. VASP, on the same structures and where it found the same total moments, changed 26 cases' energies by 0.035 eV on average (1.3% of their mean size), and by at most 0.18. A finer k-mesh changed 24 cases' energies by 0.007 eV on average (0.2% of their mean size), and by at most 0.08.", "With two or more ligands on the atom, one search alone can miss a far lower form. ", "Molecules and crystals passed our check of the changes between like cases, against measured or tabulated enthalpies, which include the vibrations that these energies lack. r²SCAN+rVV10's mean errors, with their shares of the enthalpies' mean size, were 0.17 eV (5%) for 19 sublimations of halides, 0.10 eV (9%) for 13 gaseous dimers and adducts, 0.31 eV (33%) for 9 gas reactions that each exchange two to four F for Cl (half of it from InF₃ alone) and 0.33 eV (35%) for 4 reactions that form gaseous acetylacetonates. In the first two groups its values mostly lie above the enthalpies. On r²SCAN+rVV10's structures the four shares were 4, 8, 50 and 52% in HSE06-D3(BJ); 11, 10, 39 and 46% in rev-vdW-DF2; 43, 42, 41 and 53% in RPBE; 4, 5, 35 and 24% in ωB97M-V.", "Energies are electronic ones, extrapolated to no smearing, with no zero-point, thermal or entropy terms and no spin–orbit coupling. They hold for this slab and coverage, and the slab's size wasn't varied for this case.", "These are differences between minima. No barrier was calculated, nor any decomposition of the ligands, and each gas is the one written molecule, though some would condense or form larger ones."], "values": [{"quantity": "energy to take up the last ligand from its acid", "definition": "[the starting surface] + CH₄ → [the surface with 1 CH₃ on its La atom and 1 F fewer] + HF", "eV": {"r²SCAN+rVV10": 3.04, "HSE06-D3(BJ)": 2.88, "rev-vdW-DF2": 2.96, "RPBE": 3.09, "ωB97M-V": 2.99}, "agreement": "The 4 methods with dispersion agree on the sign, and span 0.16 eV, or 5% of r²SCAN+rVV10's value. RPBE, without dispersion, has the same sign as r²SCAN+rVV10."}, {"quantity": "energy for the atom to leave with its ligands", "definition": "[the surface with 1 CH₃ on its La atom and 1 F fewer] → [the surface without its La atom and 3 F] + LaF₂(CH₃)", "eV": {"r²SCAN+rVV10": 6.13, "HSE06-D3(BJ)": 5.74, "rev-vdW-DF2": 5.18, "RPBE": 2.75, "ωB97M-V": 6.36}, "agreement": "The 4 methods with dispersion agree on the sign, and span 1.18 eV, or 19% of r²SCAN+rVV10's value. RPBE, without dispersion, has the same sign as r²SCAN+rVV10."}, {"quantity": "energy for the atom to leave as its plain halide", "definition": "[the starting surface] → [the surface without its La atom and 3 F] + LaF₃", "eV": {"r²SCAN+rVV10": 6.3, "HSE06-D3(BJ)": 5.88, "rev-vdW-DF2": 5.32, "RPBE": 3.04, "ωB97M-V": 6.5}, "agreement": "The 4 methods with dispersion agree on the sign, and span 1.18 eV, or 19% of r²SCAN+rVV10's value. RPBE, without dispersion, has the same sign as r²SCAN+rVV10."}, {"quantity": "energy of the whole removal from this site", "definition": "[the starting surface] + CH₄ → [the surface without its La atom and 3 F] + LaF₂(CH₃) + HF", "eV": {"r²SCAN+rVV10": 9.17, "HSE06-D3(BJ)": 8.62, "rev-vdW-DF2": 8.14, "RPBE": 5.84, "ωB97M-V": 9.34}, "agreement": "The 4 methods with dispersion agree on the sign, and span 1.20 eV, or 13% of r²SCAN+rVV10's value. RPBE, without dispersion, has the same sign as r²SCAN+rVV10."}, {"quantity": "energy of the whole removal from the bulk crystal", "definition": "[one La atom's share of the bulk crystal] + CH₄ → LaF₂(CH₃) + HF", "eV": {"r²SCAN+rVV10": 7.44, "HSE06-D3(BJ)": 7.15, "rev-vdW-DF2": 6.75, "RPBE": 5.17, "ωB97M-V": 7.57}, "agreement": "The 4 methods with dispersion agree on the sign, and span 0.82 eV, or 11% of r²SCAN+rVV10's value. RPBE, without dispersion, has the same sign as r²SCAN+rVV10."}, {"quantity": "energy to take up the last ligand from another reagent", "definition": "[the starting surface] + Al(CH₃)₃ → [the surface with 1 CH₃ on its La atom and 1 F fewer] + AlF(CH₃)₂", "eV": {"r²SCAN+rVV10": 0.87, "HSE06-D3(BJ)": 0.84, "rev-vdW-DF2": 0.86, "RPBE": 1.03, "ωB97M-V": 0.87}, "agreement": "The 4 methods with dispersion agree on the sign, and span 0.03 eV, or 3% of r²SCAN+rVV10's value. RPBE, without dispersion, has the same sign as r²SCAN+rVV10."}, {"quantity": "energy of the whole removal from this site by that reagent", "definition": "[the starting surface] + Al(CH₃)₃ → [the surface without its La atom and 3 F] + LaF₂(CH₃) + AlF(CH₃)₂", "eV": {"r²SCAN+rVV10": 7.0, "HSE06-D3(BJ)": 6.58, "rev-vdW-DF2": 6.04, "RPBE": 3.78, "ωB97M-V": 7.23}, "agreement": "The 4 methods with dispersion agree on the sign, and span 1.19 eV, or 17% of r²SCAN+rVV10's value. RPBE, without dispersion, has the same sign as r²SCAN+rVV10."}], "states": {"about": "All of these are r²SCAN+rVV10's, unless a key names another method. An atom's number is its place in the cell, and a bonded neighbour is any atom within about 1.3 times the sum of the covalent radii. A slab's gap and edges are those of the whole thin slab at its k-points, surface states and underside included, so they aren't the material's own. Where a molecule has no bound empty level, its LUMO is a state of its box. The dipole is the whole cell's, and is positive where its positive end is on top. Numbers differ from state to state. Positions are those of the reacting atom, its ligands and their bonded neighbours, or of the atoms around a vacancy, with the vacuum along +z.", "each": [{"state": "the starting surface", "formula": "La₂₇F₈₁", "bonded_neighbours_Å": {"La27": "9 F at 2.37 to 2.97"}, "bonds_that_tie_it_to_the_surface_Å": {"La27": [2.37, 2.41, 2.42, 2.43, 2.48, 2.49, 2.51, 2.59, 2.97]}, "bader_charges_e": {"La27": 2.39}, "gap_eV": {"r²SCAN+rVV10": 6.93, "HSE06-D3(BJ)": 9.03}, "band_edges_from_the_vacuum_eV": {"r²SCAN+rVV10": {"highest_filled": -8.97, "lowest_empty": -2.04}, "HSE06-D3(BJ)": {"highest_filled": -10.04, "lowest_empty": -1.01}}, "dipole_e_Å": 0.01, "positions_Å": "La27 4.07 2.27 14.47; F65 6.55 1.16 13.26; F75 4.26 2.13 12.07; F83 3.93 4.47 13.26; F84 1.91 1.52 13.26; F85 4.13 0.00 13.67; F86 2.06 3.58 15.10; F87 6.19 3.58 14.66; F98 5.65 0.96 15.67; F99 2.54 0.83 15.67"}, {"state": "the surface with 1 CH₃ on its La atom and 1 F fewer", "formula": "La₂₇CH₃F₈₀", "other_starts_relaxed_by_dft_lie_higher_by_eV": [0.0], "bonded_neighbours_Å": {"La27": "8 F at 2.38 to 2.86, C108 2.73"}, "bonds_that_tie_it_to_the_surface_Å": {"La27": [2.38, 2.42, 2.47, 2.48, 2.5, 2.52, 2.59, 2.86]}, "ligands'_bonds_to_metal_atoms_Å": ["CH₃: C108–La7 2.80, C108–La27 2.73"], "rise_from_its_starting_place_Å": -0.01, "bader_charges_e": {"La27": 2.34, "C108": -0.51, "sum over the ligands": -0.65}, "gap_eV": {"r²SCAN+rVV10": 4.0, "HSE06-D3(BJ)": 5.56}, "band_edges_from_the_vacuum_eV": {"r²SCAN+rVV10": {"highest_filled": -6.04, "lowest_empty": -2.04}, "HSE06-D3(BJ)": {"highest_filled": -6.59, "lowest_empty": -1.03}}, "dipole_e_Å": 0.01, "positions_Å": "La7 6.10 -1.11 14.47; La27 4.09 2.26 14.47; F65 6.48 1.18 13.33; F75 4.27 2.13 12.06; F83 3.94 4.48 13.27; F84 1.93 1.54 13.24; F85 4.12 0.00 13.71; F86 2.08 3.59 15.10; F87 6.20 3.59 14.65; F98 2.44 0.85 15.65; C108 5.62 0.95 16.31; H109 6.13 0.16 16.88; H110 6.20 1.86 16.57; H111 4.67 1.05 16.85"}, {"state": "CH₄", "formula": "CH₄", "bonded_neighbours_Å": {"H1": "C2 1.09"}, "bader_charges_e": {"H1": -0.01, "C2": 0.02}}, {"state": "HF", "formula": "HF", "bonded_neighbours_Å": {"H1": "F2 0.92"}, "bader_charges_e": {"H1": 0.72, "F2": -0.72}}, {"state": "the surface without its La atom and 3 F", "formula": "La₂₆F₇₈", "other_starts_relaxed_by_dft_lie_higher_by_eV": [0.05, 0.15], "bonded_neighbours_Å": {"F82": "La15 2.37, La26 2.47, La14 2.67", "F73": "La25 2.37, La26 2.58, La24 2.66", "F81": "La5 2.45, La24 2.46, La22 2.61", "F94": "La7 2.43, La19 2.55, La25 2.61", "F84": "La19 2.33, La22 2.37", "F83": "La7 2.31, La14 2.42", "F95": "La14 2.32, La15 2.37", "La15": "8 F at 2.37 to 2.96"}, "gap_eV": {"r²SCAN+rVV10": 6.39, "HSE06-D3(BJ)": 8.53}, "dipole_e_Å": 0.2, "positions_Å": "La15 0.14 2.26 14.46; F73 4.30 2.24 11.92; F81 4.04 4.77 13.41; F82 2.01 1.29 13.35; F83 4.10 -0.75 15.29; F84 -5.83 3.83 15.07; F94 6.53 1.07 13.49; F95 1.17 0.60 15.81"}, {"state": "LaF₂(CH₃)", "formula": "LaCH₃F₂", "bonded_neighbours_Å": {"La1": "F3 2.10, F2 2.10, C4 2.48"}, "bader_charges_e": {"La1": 2.11, "F2": -0.74, "F3": -0.74, "C4": -0.5}, "homo_lumo_gap_eV": {"r²SCAN+rVV10": 3.51, "HSE06-D3(BJ)": 3.87}, "positions_Å": "La1 6.97 7.71 8.11; F2 7.36 6.46 9.75; F3 6.12 9.56 8.64; C4 9.10 8.14 6.94; H5 9.91 8.41 7.64; H6 9.46 7.26 6.39; H7 9.04 8.97 6.22"}, {"state": "LaF₃", "formula": "LaF₃", "bonded_neighbours_Å": {"La1": "F2 2.10, F3 2.10, F4 2.10"}, "bader_charges_e": {"La1": 2.24, "F4": -0.75}}, {"state": "Al(CH₃)₃", "formula": "AlC₃H₉", "bonded_neighbours_Å": {"Al1": "C2 1.95, C10 1.95, C6 1.95"}, "bader_charges_e": {"Al1": 2.35, "C10": -0.75}}, {"state": "AlF(CH₃)₂", "formula": "AlC₂H₆F", "bonded_neighbours_Å": {"Al1": "F2 1.66, C3 1.94, C7 1.94"}, "bader_charges_e": {"Al1": 2.41, "F2": -0.89, "C7": -0.77}}]}, "run_times": ["r²SCAN+rVV10 relaxation in our DFT code, with the learned potential PET-MAD choosing the steps, 9 runs (104 to 111 atoms): 36 to 193 s each on 16 vCPUs (AMD EPYC).", "r²SCAN+rVV10 single point in our DFT code, with a search for lower electronic states, 9 runs (104 to 111 atoms): 54 to 139 s each on 16 vCPUs (AMD EPYC).", "search for low forms with the learned potential PET-MAD and D3(BJ), 5 runs (104 to 111 atoms): 1,431 to 3,701 s each on 16 vCPUs (AMD EPYC, Intel Xeon).", "search for low forms with the learned potential PET-MAD and D3(BJ) (108 atoms): 1,878 s on 32 vCPUs (AMD EPYC).", "rev-vdW-DF2 single point in our DFT code, with a search for lower electronic states, 4 runs (104 to 111 atoms): 42 to 89 s each on 16 vCPUs (AMD EPYC).", "RPBE single point in our DFT code, with a search for lower electronic states, 4 runs (104 to 111 atoms): 34 to 66 s each on 16 vCPUs (AMD EPYC).", "HSE06-D3(BJ) single point in our DFT code, with a search for lower electronic states, 2 runs (104 to 108 atoms): 15 to 16 s each on one H100.", "ωB97M-V single point in our DFT code, with a search for lower electronic states, 4 runs (104 to 111 atoms): 33 to 39 s each on one H200.", "HSE06-D3(BJ) single point in our DFT code, with a search for lower electronic states, 2 runs (104 to 111 atoms): 16 to 27 s each on one H200.", "search for a molecule's low forms with the learned potential OrbMol-v2, 6 runs (2 to 13 atoms): 12 to 23 s each on 8 vCPUs (AMD EPYC, Intel Xeon).", "r²SCAN+rVV10 relaxation of a molecule in our DFT code, with the learned potential OrbMol-v2 choosing the steps, 6 runs (2 to 13 atoms): 12 to 30 s each on 16 vCPUs (AMD EPYC).", "r²SCAN+rVV10 single point of a molecule in our DFT code, with a search for lower electronic states, 6 runs (2 to 13 atoms): 30 to 75 s each on 8 vCPUs (AMD EPYC).", "rev-vdW-DF2 single point of a molecule in our DFT code, with a search for lower electronic states, 6 runs (2 to 13 atoms): 18 to 58 s each on 8 vCPUs (AMD EPYC).", "RPBE single point of a molecule in our DFT code, with a search for lower electronic states, 6 runs (2 to 13 atoms): 9 to 26 s each on 8 vCPUs (AMD EPYC, Intel Xeon).", "HSE06-D3(BJ) single point of a molecule in our DFT code, with a search for lower electronic states, 6 runs (2 to 13 atoms): 19 to 70 s each on 8 vCPUs (AMD EPYC).", "ωB97M-V single point of a molecule in our DFT code, with a search for lower electronic states, 3 runs (2 to 5 atoms): 66 to 84 s each on 8 vCPUs (AMD EPYC).", "a run of our DFT code that needed more memory, 3 runs (7 to 13 atoms): 31 to 105 s each on 8 vCPUs (AMD EPYC, Intel Xeon).", "ωB97M-V single point of a molecule in our DFT code, with a search for lower electronic states, 3 runs (7 to 13 atoms): 15 to 19 s each on one H200.", "r²SCAN+rVV10 single point of the bulk crystal in our DFT code, with a search for lower electronic states (24 atoms): 11 s on 16 vCPUs (AMD EPYC).", "rev-vdW-DF2 single point of the bulk crystal in our DFT code, with a search for lower electronic states (24 atoms): 9 s on 16 vCPUs (AMD EPYC).", "RPBE single point of the bulk crystal in our DFT code, with a search for lower electronic states (24 atoms): 9 s on 16 vCPUs (AMD EPYC).", "HSE06-D3(BJ) single point of the bulk crystal in our DFT code, with a search for lower electronic states (24 atoms): 364 s on 16 vCPUs (AMD EPYC).", "ωB97M-V single point of the bulk crystal in our DFT code, with a search for lower electronic states (24 atoms): 36 s on one H200."]}